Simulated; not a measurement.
{"formula": "Zn(NH3)2(NH2)Br", "space_group": "P2_1/c", "property": "Bader charges", "method": {"name": "r²SCAN+rVV10, with Bader's analysis of the density", "program": "our DFT code", "known_error": "In our tests on over 100 crystals, our DFT code's and VASP's mean charges of an element differed by 0.01 e in the median, and by about 0.3 e at most, in perchlorates, where our DFT code's match a calculation with all the electrons."}, "notes": ["Sites are numbered by element in the order of the structure's list, and are given only where an element's atoms differ by 0.05 e or more.", "A Bader charge is not an oxidation state: in a salt it's usually smaller, and in an alloy it also counts how the atoms share the space.", "Our own script averages the atoms' charges, and gives any maximum of the density on a bond between two like atoms of a non-metal or metalloid to those atoms.", "The remaining notes are on the crystal's structure and ground state.", "The gap in r²SCAN+rVV10 is typically 20 to 30% too narrow, by our tests."], "values": {"mean_charges_e": {"Zn": 1.18, "N": -1.23, "H": 0.41, "Br": -0.74}, "charges_of_unlike_sites_e": {"N1": -1.29, "N2": -1.21, "N3": -1.21, "H1": 0.37, "H2": 0.42, "H3": 0.37, "H4": 0.42, "H5": 0.42, "H6": 0.42, "H7": 0.41, "H8": 0.41}, "mean_basin_volumes_Å3": {"Zn": 12.4, "N": 17.1, "H": 3.9, "Br": 40.0}}, "structure": {"cell": {"a": 7.367, "b": 5.92, "c": 14.225, "beta": 119.25}, "sites": [["Zn", "4e", 0.1173, 0.1377, 0.2794], ["N", "4e", 0.1491, 0.6981, 0.7864], ["N", "4e", 0.2824, 0.2417, 0.4372], ["N", "4e", 0.2781, 0.246, 0.2034], ["H", "4e", 0.232, 0.7417, 0.7492], ["H", "4e", 0.2315, 0.1148, 0.9568], ["H", "4e", 0.2358, 0.7434, 0.8652], ["H", "4e", 0.2272, 0.109, 0.6592], ["H", "4e", 0.2769, 0.1151, 0.4847], ["H", "4e", 0.2692, 0.1212, 0.1516], ["H", "4e", 0.4346, 0.2349, 0.9574], ["H", "4e", 0.4313, 0.2327, 0.7591], ["Br", "4e", 0.234, 0.7534, 0.058]], "relaxed_in": "r²SCAN+rVV10", "starting_structure": "a calculated one from the Open Quantum Materials Database"}, "ground_state": {"method": "r²SCAN+rVV10", "program": "our DFT code", "energy_above_hull_meV_per_atom": 0, "magnetic_order": "none"}, "run_times": {"this_property": ["Our DFT code, r²SCAN+rVV10 single point with Bader charges (52 atoms, 80 k-points): 39 s on 16 vCPUs (Intel Xeon)."]}}